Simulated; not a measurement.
{"formula": "SrTiO3", "space_group": "I4/mcm", "property": "infrared spectrum", "method": {"name": "r²SCAN, from the harmonic vibrations at Γ and the Born charges", "program": "dft", "known_error": "In our tests of r²SCAN on 200 measured infrared and Raman lines of 41 crystals, half of the frequencies were within 1.6% and nine in ten within 7%, soft ones worst, but no intensity was compared with a measurement."}, "notes": ["The lines are at their harmonic, transverse frequencies, and a negative one is imaginary. Stability away from Γ wasn't calculated. Intensities are areas, averaged over directions and for a mole of the formula as it's written. A relative one has the largest as 100, and is null where symmetry forbids the line. Brackets give the direction of the field that is absorbed. Only the main shares of the kinetic energy are given. A line with no motion named may still stretch bonds.", "The remaining notes are on the crystal's structure and ground state.", "The gap in r²SCAN is typically 20 to 30% too narrow, by our tests."], "caution": "Some of these results are doubtful; see the notes after them.", "structure": {"cell": {"a": 5.518, "c": 7.827}, "sites": [["Sr", "4b", 0, 0.5, 0.25], ["Ti", "4c", 0, 0, 0], ["O", "4a", 0, 0, 0.25], ["O", "8h", 0.2333, 0.7333, 0]], "relaxed_in": "r²SCAN", "starting_structure": "a calculated one from the Materials Project"}, "values": {"infrared_active_lines": 8, "strongest_line_cm-1": null, "as_calculated_for_the_unstable_structure": {"strongest_line_cm-1": null, "its_intensity_km_per_mol": null, "total_intensity_km_per_mol": 10622, "highest_polar_longitudinal_frequency_cm-1": 767, "lines": [{"frequency_cm-1": -88, "symmetry": "Eu (⊥ c)", "relative_intensity": 100, "raman_active": false, "kinetic_energy": "O 65%, Ti 32%", "motion": "stretches Ti–O"}, {"frequency_cm-1": -87, "symmetry": "A2u (∥ c)", "relative_intensity": 51, "raman_active": false, "kinetic_energy": "O 63%, Ti 34%", "motion": "stretches Ti–O"}, {"frequency_cm-1": 25, "symmetry": "Eg", "relative_intensity": null, "raman_active": true, "kinetic_energy": "O 100%"}, {"frequency_cm-1": 88, "symmetry": "A1g", "relative_intensity": null, "raman_active": true, "kinetic_energy": "O 100%"}, {"frequency_cm-1": 139, "symmetry": "Eg", "relative_intensity": null, "raman_active": true, "kinetic_energy": "Sr 99%"}, {"frequency_cm-1": 142, "symmetry": "B2g", "relative_intensity": null, "raman_active": true, "kinetic_energy": "Sr 100%"}, {"frequency_cm-1": 163, "symmetry": "Eu (⊥ c)", "relative_intensity": 0, "raman_active": false, "kinetic_energy": "Sr 49%, Ti 42%"}, {"frequency_cm-1": 167, "symmetry": "A2u (∥ c)", "relative_intensity": 0, "raman_active": false, "kinetic_energy": "Sr 50%, Ti 39%"}, {"frequency_cm-1": 256, "symmetry": "Eu (⊥ c)", "relative_intensity": 0, "raman_active": false, "kinetic_energy": "O 100%"}, {"frequency_cm-1": 261, "symmetry": "B1u", "relative_intensity": null, "raman_active": false, "kinetic_energy": "O 100%"}, {"frequency_cm-1": 432, "symmetry": "A1u", "relative_intensity": null, "raman_active": false, "kinetic_energy": "Ti 100%"}, {"frequency_cm-1": 433, "symmetry": "Eu (⊥ c)", "relative_intensity": 0, "raman_active": false, "kinetic_energy": "Ti 100%"}, {"frequency_cm-1": 444, "symmetry": "B2g", "relative_intensity": null, "raman_active": true, "kinetic_energy": "O 100%"}, {"frequency_cm-1": 445, "symmetry": "Eg", "relative_intensity": null, "raman_active": true, "kinetic_energy": "O 100%"}, {"frequency_cm-1": 470, "symmetry": "A2g", "relative_intensity": null, "raman_active": false, "kinetic_energy": "O 100%", "motion": "stretches Ti–O"}, {"frequency_cm-1": 474, "symmetry": "B1g", "relative_intensity": null, "raman_active": true, "kinetic_energy": "O 100%", "motion": "stretches Ti–O"}, {"frequency_cm-1": 531, "symmetry": "Eu (⊥ c)", "relative_intensity": 15, "raman_active": false, "kinetic_energy": "O 100%", "motion": "stretches Ti–O"}, {"frequency_cm-1": 533, "symmetry": "A2u (∥ c)", "relative_intensity": 7, "raman_active": false, "kinetic_energy": "O 100%", "motion": "stretches Ti–O"}, {"frequency_cm-1": 835, "symmetry": "A2g", "relative_intensity": null, "raman_active": false, "kinetic_energy": "O 100%", "motion": "stretches Ti–O"}]}}, "measured": ["The measured highest infrared-active phonon that isn't an LO mode is 546 cm⁻¹, at room temperature, by infrared reflectivity, on a bulk crystal, for the crystal whose published structure has space group Pm-3m (Xu et al., Nature Communications, 2024).", "A measured frequency includes anharmonicity, which a harmonic one leaves out, and a mode that the measurement doesn't see can lie higher."], "ground_state": {"method": "r²SCAN", "program": "dft", "energy_above_hull_meV_per_atom": 0, "magnetic_order": "none"}, "notes_on_the_results": {"notes": ["By symmetry, the optical modes are A1g + B1g + 2B2g + 3Eg, seen in Raman spectra alone; 3A2u + 5Eu, seen in infrared spectra alone; and A1u + 2A2g + B1u, seen in neither.", "The mode at 88i cm⁻¹ would give the strongest line if its frequency were real. No line or strength counts as a value, since the structure is unstable.", "The Born charges, as means over directions and each element's atoms, are 2.51 for Sr, 7.13 for Ti and −3.21 for O.", "An imaginary frequency means that in r²SCAN the crystal would distort along that vibration. Moving the atoms along the vibration at 88i cm⁻¹ would lower the space group to Ima2 or Fmm2, or further, depending on how its components are combined."]}, "run_times": {"this_property": ["r²SCAN DFPT Γ-point phonons, permittivity and Born charges with their ground state (10 atoms, 5×5×5 k-mesh, 5×5×5 k-mesh for the density and further k-points of its own for the field's response): 16 s on 16 vCPUs (AMD EPYC)."]}}